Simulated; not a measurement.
{"formula": "LiSrGdSe3", "space_group": "C2/m", "property": "electric field gradients and quadrupole couplings", "method": {"name": "r²SCAN+rVV10", "program": "dft", "known_error": "In our tests on 74 crystals, none a known magnet or with a U, 83 quadrupole couplings lay typically 10% from the measured ones, but small ones can be far off, and in four salts with nearly degenerate d orbitals Fe's Mössbauer splittings were mostly 1.6 to 3 times too large."}, "notes": ["The gradients are for atoms at rest. Vzz is the tensor's principal value of largest size. A coupling is the size of eQVzz/h, for the isotope's tabulated quadrupole moment Q (Stone, IAEA, INDC(NDS)-0833, 2021). A site's number counts its element's sites in the structure's order.", "Spin–orbit coupling is left out, which can move the gradients at and beside Gd. In our tests it moved some heavy elements' by next to nothing, and Bi's in Bi₂Se₃ by over half.", "The gradient at Gd is less sure than the known error says: in our tests on three metals, Gd's was 0.4 to 1.6 times the measured one.", "The gradients are those of the magnetic state, whose order, uneven filling of the orbitals or slight distortion can give a site a gradient or an asymmetry that the structure's symmetry forbids. Where it makes a site's atoms differ, the largest is given. An NQR line leaves out the hyperfine field of that order, which would split it.", "The remaining notes are on the crystal's structure and ground state.", "The gap in r²SCAN+rVV10 is typically 20 to 30% too narrow, by our tests.", "r²SCAN+rVV10 can choose the wrong magnetic order, or give one to a crystal that really has none."], "caution": "Some of these results are doubtful; see the notes after them.", "structure": {"cell": {"a": 17.749, "b": 4.133, "c": 8.638, "beta": 104.27}, "sites": [["Li", "4i", 0.0022, 0, 0.7005], ["Sr", "4i", 0.3667, 0, 0.9344], ["Gd", "4i", 0.3339, 0, 0.4105], ["Se", "2a", 0, 0, 0], ["Se", "2d", 0, 0.5, 0.5], ["Se", "4i", 0.1666, 0, 0.3559], ["Se", "4i", 0.1762, 0, 0.8209]], "relaxed_in": "r²SCAN+rVV10", "starting_structure": "a calculated one from the Open Quantum Materials Database"}, "values": {"sites": {"Li": {"Vzz_1e21_V_per_m2": -0.11, "asymmetry": 0.36, "Vzz_axis": "along c (towards a neighbouring Se)", "isotope": "7Li", "quadrupole_coupling_size_MHz": 0.107, "highest_NQR_line_MHz": 0.054}, "Sr": {"Vzz_1e21_V_per_m2": 2.94, "asymmetry": 0.21, "isotope": "87Sr", "quadrupole_coupling_size_MHz": 21.7, "highest_NQR_line_MHz": 3.6}, "Gd": {"Vzz_1e21_V_per_m2": -1.23, "asymmetry": 0.6, "isotope": "155Gd", "quadrupole_coupling_size_MHz": 37.8, "highest_NQR_line_MHz": 20.0}, "Se1": {"Vzz_1e21_V_per_m2": -2.38, "asymmetry": 0.93}, "Se2": {"Vzz_1e21_V_per_m2": 2.58, "asymmetry": 0.43}, "Se3": {"Vzz_1e21_V_per_m2": -1.29, "asymmetry": 0.22}, "Se4": {"Vzz_1e21_V_per_m2": -1.15, "asymmetry": 0.57}}}, "ground_state": {"method": "r²SCAN+rVV10", "program": "dft", "energy_above_hull_meV_per_atom": 10, "magnetic_order": "antiferromagnetic"}, "notes_on_the_results": {"notes": ["Where the asymmetry is near 1, Vzz's sign and axis say little."]}, "run_times": {"this_property": ["r²SCAN+rVV10 single point with electric field gradients (12 atoms, 135 k-points, spin-polarised): 90 s on 16 vCPUs (Intel Xeon)."]}}